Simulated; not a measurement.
{"series": "Cu(hfac)(vtms)* → Cu(vtms)* + hfac* (vtms is vinyltrimethylsilane, SiC5H12) (hfac is hexafluoroacetylacetonate, C5HO2F6), on the clean faces of conductors", "what_changes": "the face", "about": "These values are gathered from the members' own records, and the series may have further members that aren't given here. A pair of members is compared in the methods that have both. The methods disagree on it if two put it in opposite orders, each by more than any stated margin, and it's otherwise too close to tell if one is within that margin. Signs are counted likewise. A percentage is null where the mean size is within the margin. Agreement between methods doesn't show that they're right.", "quantities": [{"quantity": "the reaction's energy, in eV", "methods_and_checks": ["Plane-wave PAW DFT. rev-vdW-DF2 made the structures and vibrations, from starts that learned potentials proposed, and r²SCAN+rVV10, optB88-vdW and RPBE are single points on those structures. optB88-vdW is close kin to rev-vdW-DF2, so their agreement shows little, and RPBE has no dispersion, so it binds large fragments too weakly. A star marks what is adsorbed. Each fragment is alone in its cell on a clean face, where a film that grows is crowded and rough. Energies are electronic, with no zero-point energy unless they say so. Against 9 binding energies of H, O and small molecules on Ru, Rh and Ir, derived from measurements, the mean absolute error was 0.33 eV (29% of the mean size) in rev-vdW-DF2, 0.49 (43%) in r²SCAN+rVV10, 0.33 (29%) in optB88-vdW and 0.29 (25%) in RPBE. In rev-vdW-DF2, all of them were too strong. RPBE's error is mostly that of NH₃ and two alkanes, which it binds too weakly or not at all. In rev-vdW-DF2, 7 differences between them of over 0.2 eV (0.61 on average) were 25% off, and 100% had the right sign. So rev-vdW-DF2 missed our pass mark (0.2 eV and 25%, with differences under 50% off and 85% right in sign). Trends between faces are barely tested. No measured case had a halogen, a precursor or a large ligand, or was on Mo or a compound. In all 26 whole reactions that were checked against tabulated enthalpies (of metal halides, carbonyls and RuO₄), all four methods put the way from the gaseous precursor to the film too far uphill, by a mean 1.6 to 1.9 eV a molecule (47% to 57% of the mean size). Their spread doesn't show this error, and how it's shared among the steps is unknown."], "members": [{"member": "Cu(111)", "rev-vdW-DF2": 0.3, "r²SCAN+rVV10": 0.18, "optB88-vdW": 0.41, "RPBE": 0.07}, {"member": "η₂-CuAl(001)", "rev-vdW-DF2": -0.39, "r²SCAN+rVV10": -0.29, "optB88-vdW": -0.34, "RPBE": -0.62}, {"member": "θ-CuAl₂(001)", "note": "hfac* moves an atom of the slab by 0.89 Å, so it doesn't simply lie on the face as that was cut.", "rev-vdW-DF2": -1.07, "r²SCAN+rVV10": -1.0, "optB88-vdW": -1.06, "RPBE": -1.0}, {"member": "θ-CuAl₂(101)", "note": "hfac* moves an atom of the slab by 0.81 Å, so it doesn't simply lie on the face as that was cut.", "rev-vdW-DF2": -0.94, "r²SCAN+rVV10": -1.11, "optB88-vdW": -0.77, "RPBE": -0.21}], "agreement": {"margin": 0.05, "all methods but RPBE": {"on_each_member's_sign": {"agree": 4, "disagree": 0}, "on_each_pair's_order": {"agree": 5, "disagree": 1}}, "all methods": {"on_each_member's_sign": {"agree": 4, "disagree": 0}, "on_each_pair's_order": {"agree": 4, "disagree": 2}}, "r²SCAN+rVV10 against rev-vdW-DF2": {"on_each_member's_sign": {"agree": 4, "disagree": 0}, "on_each_pair's_order": {"agree": 5, "disagree": 1}, "mean_difference": -0.03, "mean_absolute_difference_as_percent_of_the_mean_size": 17.0, "mean_absolute_difference_in_changes_between_members_as_percent_of_their_mean_size": 21.5}, "optB88-vdW against rev-vdW-DF2": {"on_each_member's_sign": {"agree": 4, "disagree": 0}, "on_each_pair's_order": {"agree": 6, "disagree": 0}, "mean_difference": 0.085, "mean_absolute_difference_as_percent_of_the_mean_size": 12.6, "mean_absolute_difference_in_changes_between_members_as_percent_of_their_mean_size": 11.6}, "RPBE against rev-vdW-DF2": {"on_each_member's_sign": {"agree": 4, "disagree": 0}, "on_each_pair's_order": {"agree": 5, "disagree": 1}, "mean_difference": 0.085, "mean_absolute_difference_as_percent_of_the_mean_size": 46.7, "mean_absolute_difference_in_changes_between_members_as_percent_of_their_mean_size": 68.2}}}, {"quantity": "the barrier, as the rise from the reactants to the highest of them, the top and the products, in eV", "methods_and_checks": ["Plane-wave PAW DFT. rev-vdW-DF2 made the structures and vibrations, from starts that learned potentials proposed, and r²SCAN+rVV10, optB88-vdW and RPBE are single points on those structures. optB88-vdW is close kin to rev-vdW-DF2, so their agreement shows little, and RPBE has no dispersion, so it binds large fragments too weakly. A star marks what is adsorbed. Each fragment is alone in its cell on a clean face, where a film that grows is crowded and rough. Energies are electronic, with no zero-point energy unless they say so. Against 15 barriers of small molecules on Ru, Rh, Ir and NiAl, derived from measurements (three are those of functionals that match molecular beams, one of them RPBE), the mean absolute error was 0.41 eV (46% of the mean size) in rev-vdW-DF2, 0.50 (55%) in r²SCAN+rVV10, 0.35 (39%) in optB88-vdW and 0.16 (18%) in RPBE. On average rev-vdW-DF2 put the 7 from the gas 0.56 eV (77%) too low, the 5 splittings on the surface 0.29 eV (31%) too low and the 3 recombinations 0.28 eV (22%) too high. In rev-vdW-DF2, 29 differences between them of over 0.2 eV (0.87 on average) were 58% off, and 86% had the right sign. So rev-vdW-DF2 missed our pass mark (0.2 eV and 25%, with differences under 50% off and 85% right in sign). RPBE met it. Trends between faces are barely tested. No measured case had a halogen, a precursor or a large ligand, or was on Mo or a silicide. In all 26 whole reactions that were checked against tabulated enthalpies (of metal halides, carbonyls and RuO₄), all four methods put the way from the gaseous precursor to the film too far uphill, by a mean 1.6 to 1.9 eV a molecule (47% to 57% of the mean size). Their spread doesn't show this error, and how it's shared among the steps is unknown."], "members": [{"member": "Cu(111)", "note": "The minimum just after the top lies 0.21 eV below the products apart, so the way back from there is that much higher.", "rev-vdW-DF2": 0.3, "r²SCAN+rVV10": 0.18, "optB88-vdW": 0.41, "RPBE": 0.07}, {"member": "η₂-CuAl(001)", "note": "On PET-MAD the molecule broke as it landed in 35 of 112 tries, so it probably also has a faster way to split than this one.", "rev-vdW-DF2": 0.3, "r²SCAN+rVV10": 0.47, "optB88-vdW": 0.26, "RPBE": 0.04}, {"member": "θ-CuAl₂(001)", "note": "hfac* moves an atom of the slab by 0.89 Å, so it doesn't simply lie on the face as that was cut. On PET-MAD the molecule broke as it landed in 40 of 112 tries, so it probably also has a faster way to split than this one.", "rev-vdW-DF2": 0.12, "r²SCAN+rVV10": 0.23, "optB88-vdW": 0.09, "RPBE": 0.09}, {"member": "θ-CuAl₂(101)", "note": "hfac* moves an atom of the slab by 0.81 Å, so it doesn't simply lie on the face as that was cut.", "rev-vdW-DF2": 0.07, "r²SCAN+rVV10": 0.13, "optB88-vdW": 0.06, "RPBE": 0.0}], "agreement": {"margin": 0.05, "all methods but RPBE": {"on_each_member's_sign": {"agree": 4, "disagree": 0}, "on_each_pair's_order": {"agree": 2, "disagree": 1, "too_close_to_tell": 3}}, "all methods": {"on_each_member's_sign": {"agree": 2, "disagree": 0, "too_close_to_tell": 2}, "on_each_pair's_order": {"agree": 0, "disagree": 1, "too_close_to_tell": 5}}, "r²SCAN+rVV10 against rev-vdW-DF2": {"on_each_member's_sign": {"agree": 4, "disagree": 0}, "on_each_pair's_order": {"agree": 2, "disagree": 0, "too_close_to_tell": 4}, "mean_difference": 0.055, "mean_absolute_difference_as_percent_of_the_mean_size": 58.2, "mean_absolute_difference_in_changes_between_members_as_percent_of_their_mean_size": 105.7}, "optB88-vdW against rev-vdW-DF2": {"on_each_member's_sign": {"agree": 4, "disagree": 0}, "on_each_pair's_order": {"agree": 4, "disagree": 0, "too_close_to_tell": 2}, "mean_difference": 0.0075, "mean_absolute_difference_as_percent_of_the_mean_size": 24.1, "mean_absolute_difference_in_changes_between_members_as_percent_of_their_mean_size": 54.0}, "RPBE against rev-vdW-DF2": {"on_each_member's_sign": {"agree": 2, "disagree": 0, "too_close_to_tell": 2}, "on_each_pair's_order": {"agree": 1, "disagree": 0, "too_close_to_tell": 5}, "mean_difference": -0.147, "mean_absolute_difference_as_percent_of_the_mean_size": 74.7, "mean_absolute_difference_in_changes_between_members_as_percent_of_their_mean_size": 97.7}}}]}